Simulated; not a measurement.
{"formula": "Li8PtO6", "space_group": "R-3", "property": "surface energy and band edges", "of": {"face": "(0 0 0 1)", "termination": "3 Li, with 3 O at 0.56 Å beneath it as cut"}, "method": {"name": "r²SCAN on a slab, with HSE06 for the band edges that are marked so", "program": "dft", "known_error": "In our tests on ten faces, ionisation energies were on average 0.4 eV off in HSE06 and 0.8 in r²SCAN, and up to 1.1 and 1.7 too low (MgO), and seven faces' affinities 0.3 and 0.4 eV off on average, and up to 0.9 and 1.2; the surface energy is untested."}, "notes": ["The cut breaks 23.8 Li–O (2.03 Å) bonds per nm², for the two new faces together.", "The slab is bare and stoichiometric. A learned potential (PET-OMat) chose its cut and starting positions, from which r²SCAN relaxed it, with its middle held. A reconstruction may have been missed.", "The values leave out spin–orbit coupling.", "The remaining notes are on the crystal's structure and ground state.", "In our tests on compounds of Rh, Ir, Pd, Pt or Au with oxygen or a halogen, the gap in r²SCAN was typically 30 to 50% narrower than HSE06's, which may itself be too wide."], "values": {"surface_energy_J_per_m2": 0.54, "ionisation_energy_eV": 3.24, "electron_affinity_eV": 0.57, "ionisation_energy_hse06_eV": 4.04, "electron_affinity_hse06_eV": 0.02, "tensile_surface_stress_averaged_over_directions_N_per_m": 1.6, "outer_atoms_move_out_from_slab_middle_A": {"Li": -0.03}}, "structure": {"cell": {"a": 5.391, "c": 14.95}, "sites": [["Li", "6c", 0, 0, 0.3424], ["Li", "18f", 0.0172, 0.3158, 0.2158], ["Pt", "3a", 0, 0, 0], ["O", "18f", 0.0122, 0.3168, 0.0803]], "relaxed_in": "r²SCAN", "starting_structure": "a calculated one from the Materials Project", "slab": {"atoms": 75, "thickness_A": 24.9, "surface_cell": {"a": 5.39, "b": 5.39, "gamma": 120.0}}}, "ground_state": {"method": "r²SCAN", "program": "dft", "energy_above_hull_meV_per_atom": 0, "magnetic_order": "none"}, "run_times": {"this_property": ["The learned potential PET-OMat, first guess at the structure, which DFT may not use (15 atoms): 9 s on 4 vCPUs (AMD EPYC).", "The learned potential PET-OMat, screening and relaxations of candidate slabs, 3 runs (at most 128 atoms): from 75 s (1 face) to 7.0 min (14 faces) on 16 vCPUs (Intel Xeon), summing to 10 min.", "r²SCAN relaxation in a fixed cell, 6 runs (cell with vacuum): from 9 s (45 atoms, 9 k-points, 5 steps) to 48 s (120 atoms, 12 k-points, 5 steps) on 16 vCPUs (AMD EPYC), summing to 2.4 min.", "r²SCAN single point, 5 runs: from 9 s (15 atoms, 96 k-points) to 18 s (45 atoms, 16 k-points, cell with vacuum) on 4 vCPUs (AMD EPYC), summing to 65 s.", "r²SCAN single point, 7 runs (cell with vacuum): from 7 s (45 atoms, 9 k-points) to 42 s (120 atoms, 15 k-points) on 16 vCPUs (AMD EPYC), summing to 2.1 min.", "r²SCAN single point with band energies, 3 runs (cell with vacuum): from 16 s (75 atoms, 16 k-points, bands at 14 k-points) to 67 s (120 atoms, 15 k-points, bands at 22 k-points) on 16 vCPUs, summing to 2.2 min.", "r²SCAN single point with band energies, 2 runs (15 atoms, bands at 1 k-point): 5 s (81 k-points) and 5 s (4×4×4 k-mesh) on 4 vCPUs (AMD EPYC).", "HSE06 single point with band energies (15 atoms, 81 k-points, bands at 2 k-points): 14 s on 16 vCPUs (AMD EPYC).", "HSE06 single point, 3 runs (cell with vacuum): from 23 s (45 atoms, 9 k-points) to 83 s (75 atoms, 6 k-points) on 16 vCPUs (AMD EPYC), summing to 2.2 min.", "Together these used 5.2 vCPU-hours.", "These runs were for 3 cuts of its faces together."]}}